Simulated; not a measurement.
{"formula": "CaPd2O4", "space_group": "I4_1/a", "property": "band gap", "method": {"name": "HSE06, without phonons or spin–orbit coupling", "program": "dft", "known_error": "In our tests HSE06 and r²SCAN disagreed on which magnets are half-metals, as on Co₂MnSi and Co₂FeSi, and we have no test of one spin's gap against measurement."}, "notes": ["HSE06 exaggerates a metal's splitting of the spins, and can make a half-metal of one that really has no such gap, or no moments.", "The calculation keeps the crystal's symmetry, so it could miss a gap that needs orbitals or charges to order, or atoms to pair.", "Spin–orbit coupling, which is left out, can open a gap in a partly filled 4d or 5d shell.", "The remaining notes are on the crystal's structure and ground state.", "Without a U, r²SCAN can turn an insulating oxide or halide with moments into a metal.", "r²SCAN can give a metal moments that are too large, or that the real one lacks, and can choose the wrong order."], "caution": "Some of these results are doubtful; see the notes after them.", "values": {"band_gap_eV": 0.0, "gap_of_one_spin_eV": 3.09, "sizes_of_the_largest_moments_within_atomic_spheres_μB": {"Pd": 0.5, "O": 0.2}}, "structure": {"origin_choice": 2, "cell": {"a": 5.777, "c": 10.182}, "sites": [["Ca", "4a", 0, 0.25, 0.125], ["Pd", "8d", 0, 0, 0.5], ["O", "16f", 0.153, 0.0446, 0.3285]], "relaxed_in": "r²SCAN", "starting_structure": "a calculated one from the Alexandria database"}, "ground_state": {"method": "r²SCAN", "program": "dft", "energy_above_hull_meV_per_atom": 90, "band_gap_eV": 0.0, "magnetic_order": "ferromagnetic"}, "notes_on_the_results": {"notes": ["It is a half-metal in HSE06: the majority spin has a gap of 3.09 eV, with the Fermi level about 0.4 eV above the gap's lower edge.", "In r²SCAN it isn't a half-metal.", "HSE06's run for the gap ends with other moments than the ground state's: the net moment per formula unit goes from 1.39 to 2.00 μB."]}, "run_times": {"this_property": ["HSE06 single point with band energies, 2 runs (14 atoms, 5×5×5 k-mesh, bands at 10 k-points, spin-polarised): 60 to 71 s each on 16 vCPUs (AMD EPYC).", "PBEsol+U single point, 6 runs (14 atoms, 16 k-points, spin-polarised): 3 to 6 s each on 4 vCPUs (AMD EPYC), summing to 28 s.", "PBEsol+U search for the lowest filling of the orbitals (14 atoms, 16 k-points, spin-polarised, light settings): 5 s on 4 vCPUs (AMD EPYC).", "Together these used 37 vCPU-minutes."]}}